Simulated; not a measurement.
{"formula": "Ba2Pt6SnB", "space_group": "R-3m", "property": "orbital make-up of the electronic states", "method": {"name": "r²SCAN, with Löwdin's projections of the states", "program": "our DFT code", "known_error": "In our tests on 61 crystals, our DFT code and VASP agreed within 0.05 eV on a centre and 1 point on a share nine times in ten, but another choice of orbitals often changes a share by 10 to 60% of itself, and typically moves a centre by 0.1 eV, or by 0.3 for an early metal's d and 0.7 for a metal's p."}, "notes": ["Our DFT code projects the states on free atoms' orbitals, made orthogonal by Löwdin's method, and our own script averages over energy, so counts and shares are approximate.", "A shell's centre is the mean energy of the middle 80% of its filled states, over all its element's atoms, and its marks are the means around their 10% and 90% points. Its count includes its share of the bonds, so a formally empty shell has one too.", "Energies are from the Fermi level, and states are counted down to −12 eV, or −17 for Ba 5p, Sn 5s, Sn 5p and B 2p. A shell may have gaps between its marks, so its centre is a mean and needn't be a level. Weight in a distant band can pull a mark far out, and the centre too.", "Densities of states are of both spins, and are converged to about 5%, except beside narrow peaks and in dips. Those at the Fermi level are averaged over about 0.1 eV, so beside a steep edge they take in its tail.", "The rest of the states lies in shells that aren't named, such as most elements' outer s, or in no orbital, as between the atoms. Most metals' empty p shells aren't projected on, so their neighbours' counts and shares take in part of that weight.", "The empty d shell of Ba is projected on for the shares, and not for the counts.", "The d shell of Ba is wide enough to take in part of the neighbours' states, so its weight at the Fermi level can be too high.", "These states are calculated without spin–orbit coupling, which would split Ba 5p, Pt 5d and Sn 5p."], "structure": {"cell": {"a": 6.046, "c": 19.283}, "sites": [["Ba", "6c", 0, 0, 0.2825], ["Pt", "18h", 0.1542, 0.8458, 0.112], ["Sn", "3a", 0, 0, 0], ["B", "3b", 0, 0, 0.5]], "relaxed_in": "r²SCAN", "starting_structure": "a calculated one from the Alexandria database"}, "values": {"filled_shells": {"Ba 5p": {"electrons_per_atom": 6.0, "centre_eV": -13.14, "lower_mark_eV": -13.5, "upper_mark_eV": -11.9}, "Pt 5d": {"electrons_per_atom": 9.1, "centre_eV": -3.1, "lower_mark_eV": -5.2, "upper_mark_eV": -1.4}, "Sn 5s": {"electrons_per_atom": 1.4, "centre_eV": -8.31, "lower_mark_eV": -9.9, "upper_mark_eV": -4.1}, "Sn 5p": {"electrons_per_atom": 3.0, "centre_eV": -3.67, "lower_mark_eV": -7.4, "upper_mark_eV": -1.1}, "B 2p": {"electrons_per_atom": 2.8, "centre_eV": -4.71, "lower_mark_eV": -7.0, "upper_mark_eV": -0.6}}, "states_at_the_fermi_level_per_eV_per_atom": 0.25, "mean_states_per_eV_per_atom_in_ranges_from_the_fermi_level": {"−1.5 to 0 eV": 0.58, "−0.3 to 0 eV": 0.3, "0 to 0.3 eV": 0.25, "0 to 1.5 eV": 0.36}, "shares_at_the_fermi_level_percent": {"Pt 5d": 41, "Ba 5d": 15, "Sn 5p": 10, "B 2p": 7, "Sn 5s": 1, "the rest": 25}, "states_at_the_fermi_level_per_eV_per_atom_of_its_element": {"Ba 5d": 0.19, "Pt 5d": 0.17, "Sn 5s": 0.016, "Sn 5p": 0.25, "B 2p": 0.17}}, "ground_state": {"method": "r²SCAN", "program": "our DFT code", "energy_above_hull_meV_per_atom": 34, "magnetic_order": "none"}, "notes_on_the_results": {"notes": ["Within 1.5 eV of the Fermi level the density of states, per eV and atom and averaged over about 0.1 eV, is highest (1.31) at the lower end of that range. Within 1.5 eV of the Fermi level it is lowest (0.24) at +0.15 eV."]}, "run_times": {"this_property": ["Our DFT code, r²SCAN single point with density of states, 2 runs (10 atoms, 7×7×7 k-mesh, 13×13×13 k-mesh for the density of states): 25 to 28 s each on 16 vCPUs (AMD EPYC).", "Of these, the runs added for the analysis of the shells (methods run: r²SCAN) used 7.5 vCPU-minutes.", "Of these, the runs added for the analysis of the Fermi level (methods run: r²SCAN) used 6.7 vCPU-minutes.", "A calculation may also rest on runs that weren't added for it."]}}